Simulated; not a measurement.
{"formula": "Gd2In", "space_group": "P6_3/mmc", "property": "magnetic ground state among collinear orders", "method": {"name": "r²SCAN", "program": "dft", "known_error": "On compounds whose moments are Gd's in our tests, it told rightly whether a magnet has a net moment or is an antiferromagnet in 74 of 88, and gave a net moment to 14 of the 68 antiferromagnets. Its competing phases and elements may have used one too. Put on one zero, their energies agreed within 0.13 meV per atom in nine of ten, but about one magnetic run in fifty ended in another state."}, "notes": ["The moments are spins alone, and a site's is that within a sphere whose radius is about 0.4 of its atom's shortest bond.", "A label such as Gd1 counts that element's sites, in the structure's order.", "The polarisation is averaged over about 0.1 eV.", "r²SCAN can choose the wrong magnetic order in a metal."], "caution": "Some of these results are doubtful; see the notes after them.", "values": {"magnetic_order": "ferromagnetic", "kind_of_order_is_decided_in_this_method": false, "net_moment_μB_per_formula_unit": 15.33, "magnetisation_T": 2.06, "site_moments_μB": {"Gd1": 7.53, "Gd2": 7.28, "In": -0.14}, "spin_polarisation_at_fermi_level_percent": 39, "list_of_orders": [{"order": "parallel spins", "energy_meV_per_magnetic_atom": 0}, {"order": "spins opposed in none of the Gd1–Gd1 pairs at 3.38 Å, 1/3 of the Gd1–Gd2 pairs at 3.57 Å and 2/3 of the Gd2–Gd2 pairs at 4.61 Å", "energy_meV_per_magnetic_atom": 8.7}, {"order": "spins opposed in none of the Gd1–Gd1 pairs at 3.38 Å, 1/3 of the Gd1–Gd2 pairs at 3.57 Å and 1/3 of the Gd2–Gd2 pairs at 4.61 Å", "energy_meV_per_magnetic_atom": 9.4}, {"order": "spins opposed in all of the Gd1–Gd1 pairs at 3.38 Å, half of the Gd1–Gd2 pairs at 3.57 Å and none of the Gd2–Gd2 pairs at 4.61 Å", "energy_meV_per_magnetic_atom": 53}]}, "structure": {"cell": {"a": 5.438, "c": 6.762}, "sites": [["Gd", "2a", 0, 0, 0], ["Gd", "2c", "1/3", "2/3", 0.25], ["In", "2d", "1/3", "2/3", 0.75]], "relaxed_in": "r²SCAN", "starting_structure": "a measured one from the Crystallography Open Database"}, "measured": ["The measured magnetic order is antiferromagnetic, from the magnetisation, below 100 K, with another order above it (Jee et al., Journal of Applied Physics, 1996).", "A real order can be non-collinear, or repeat over a longer distance than any of the few arrangements that are calculated."], "ground_state": {"method": "r²SCAN", "program": "dft", "energy_above_hull_meV_per_atom": 0}, "notes_on_the_results": {"notes": ["By their coarse meshes of k-points, the list's energies can be several meV off.", "The magnetic order is undecided, since the lowest states are too close to rank with confidence. One of them has opposed spins and no net moment, and the values are for another.", "This is the lowest state found from ten collinear starts. The list's distances and energies, per Gd, are from rougher runs with fewer k-points, on the structure relaxed from parallel spins. With the two compared states relaxed and with the full k-points, the best other state of short period lies 5.3 meV per Gd higher. An order that turns over less often, as with two layers up and two down, lies closer to parallel spins, at +3.8 meV per Gd with the full k-points, but isn't counted as the best other state. The list leaves out further states, from +43 up."]}}